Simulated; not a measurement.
{"formula": "La2Pt4Ga5", "space_group": "Fmmm", "property": "orbital make-up of the electronic states", "method": {"name": "r²SCAN, with Löwdin's projections of the states", "program": "our DFT code", "known_error": "In our tests on 61 crystals, our DFT code and VASP agreed within 0.05 eV on a centre and 1 point on a share nine times in ten, but another choice of orbitals often changes a share by 10 to 60% of itself, and typically moves a centre by 0.1 eV, or by 0.3 for an early metal's d and 0.7 for a metal's p."}, "notes": ["Our DFT code projects the states on free atoms' orbitals, made orthogonal by Löwdin's method, and our own script averages over energy, so counts and shares are approximate.", "A shell's centre is the mean energy of the middle 80% of its filled states, over all its element's atoms, and its marks are the means around their 10% and 90% points. Its count includes its share of the bonds, so a formally empty shell has one too.", "Energies are from the Fermi level, and states are counted down to −12 eV, or −17 for La 5d, Ga 4s and Ga 4p. A shell may have gaps between its marks, so its centre is a mean and needn't be a level. Weight in a distant band can pull a mark far out, and the centre too.", "Densities of states are of both spins, and are converged to about 5%, except beside narrow peaks and in dips. Those at the Fermi level are averaged over about 0.1 eV, so beside a steep edge they take in its tail.", "The rest of the states lies in shells that aren't named, such as most elements' outer s, or in no orbital, as between the atoms. Most metals' empty p shells aren't projected on, so their neighbours' counts and shares take in part of that weight.", "The d shell of La is wide enough to take in part of the neighbours' states, so its weight in the filled states and at the Fermi level can be too high.", "The f shell of La is empty in the free atom, so its count is mixed in from other states, and its weight in the filled states and at the Fermi level depends much on the projection.", "These states are calculated without spin–orbit coupling, which would split Pt 5d."], "values": {"filled_shells": {"La 5d": {"electrons_per_atom": 2.0, "centre_eV": -2.76, "lower_mark_eV": -6.9, "upper_mark_eV": -0.4}, "La 4f": {"electrons_per_atom": 0.2, "centre_eV": -2.08, "lower_mark_eV": -5.0, "upper_mark_eV": -0.3}, "Pt 5d": {"electrons_per_atom": 8.9, "centre_eV": -3.56, "lower_mark_eV": -5.2, "upper_mark_eV": -1.9}, "Ga 4s": {"electrons_per_atom": 1.1, "centre_eV": -7.06, "lower_mark_eV": -9.8, "upper_mark_eV": -2.1}, "Ga 4p": {"electrons_per_atom": 2.1, "centre_eV": -3.6, "lower_mark_eV": -7.9, "upper_mark_eV": -0.5}}, "states_at_the_fermi_level_per_eV_per_atom": 0.31, "mean_states_per_eV_per_atom_in_ranges_from_the_fermi_level": {"−1.5 to 0 eV": 0.45, "−0.3 to 0 eV": 0.39, "0 to 0.3 eV": 0.34, "0 to 1.5 eV": 0.37}, "shares_at_the_fermi_level_percent": {"Ga 4p": 39, "La 5d": 22, "Pt 5d": 22, "Ga 4s": 5, "La 4f": 4, "the rest": 8}, "states_at_the_fermi_level_per_eV_per_atom_of_its_element": {"La 5d": 0.38, "La 4f": 0.072, "Pt 5d": 0.19, "Ga 4s": 0.033, "Ga 4p": 0.27}}, "structure": {"cell": {"a": 5.573, "b": 9.642, "c": 15.871}, "sites": [["La", "8i", 0, 0, 0.3628], ["Pt", "16m", 0, 0.1534, 0.1321], ["Ga", "4a", 0, 0, 0], ["Ga", "8e", 0.25, 0.25, 0], ["Ga", "8f", 0.25, 0.25, 0.25]], "relaxed_in": "r²SCAN", "starting_structure": "a calculated one from the Alexandria database"}, "ground_state": {"method": "r²SCAN", "program": "our DFT code", "energy_above_hull_meV_per_atom": 83, "magnetic_order": "none"}, "notes_on_the_results": {"notes": ["Within 1.5 eV of the Fermi level the density of states, per eV and atom and averaged over about 0.1 eV, is highest (0.54) at −1.10 eV. Within 1.5 eV of the Fermi level it is lowest (0.27) at +0.95 eV."]}, "run_times": {"this_property": ["Our DFT code, r²SCAN single point with density of states (11 atoms, 8×8×8 k-mesh, 14×14×14 k-mesh for the density of states): 44 s on 16 vCPUs (AMD EPYC)."]}}